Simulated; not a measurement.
{"formula": "CaMg2I6", "space_group": "C2/m", "property": "refractive index and optical absorption", "method": {"name": "r²SCAN+rVV10 by independent particles, moved to HSE06's gap, without excitons, local fields, phonons or spin–orbit coupling", "program": "dft", "known_error": "In our tests on 54 crystals with direct gaps over 1.2 eV, it missed the refractive index measured below the gap by 3% on average, while Abbe numbers were about a quarter too high, and absorption near the edge was often only half the measured."}, "notes": ["Local fields would lower the index and the absorption most for light polarised perpendicular to its layers. In our tests on four layered semiconductors, that index less the one within the layers was 0.2 to 0.6 too high, so a large birefringence may be half the real one, and a small one many times too small or of the wrong sign. If p, d or f levels of I form a band edge, spin–orbit coupling mixes them, which can shrink the spread between polarisations.", "The onsets rest on HSE06's gap, which is too narrow in such halides, and leave out excitons, which lower a real edge and so take back part of that error. In our tests on five, that gap lay from 1.5 eV under the measured edge of absorption to 0.3 above it.", "The remaining notes are on the crystal's structure and ground state.", "The gap of a halide in r²SCAN+rVV10 is typically 25 to 35% too narrow, by our tests.", "With spin–orbit coupling a gap in r²SCAN+rVV10 is usually too narrow, so it needn't be nearer the real one than the gap without."], "caution": "Some of these results are doubtful; see the notes after them.", "structure": {"cell": {"a": 15.767, "b": 4.245, "c": 10.141, "beta": 105.09}, "sites": [["Ca", "2a", 0, 0, 0], ["Mg", "4i", 0.3315, 0, 0.6624], ["I", "4i", 0.0357, 0, 0.3161], ["I", "4i", 0.3017, 0, 0.3656], ["I", "4i", 0.3533, 0, 0.9594]], "relaxed_in": "r²SCAN+rVV10", "starting_structure": "a calculated one from the Alexandria database"}, "values": {"refractive_index_at_long_wavelengths": 2.02, "electronic_permittivity": 4.06, "refractive_index_at_589_nm": 2.08, "refractive_index_at_589_nm_by_polarisation": {"at 33° from a": 2.05, "along b": 2.09, "at 48° from c": 2.09}, "birefringence_at_long_wavelengths": 0.033, "birefringence_at_589_nm": 0.039, "abbe_number": 23, "onset_of_direct_absorption_at_1_per_μm_eV": 4.59, "onset_above_band_gap_eV": 0.11, "onset_of_direct_absorption_at_10_per_μm_eV": 5.13, "direct_absorption_at_589_nm_per_μm": 0, "efficiency_of_an_ideal_solar_cell_0.5_μm_thick_by_direct_absorption_percent": 0.0}, "ground_state": {"method": "r²SCAN+rVV10", "program": "dft", "energy_above_hull_meV_per_atom": 11, "magnetic_order": "none"}, "notes_on_the_results": {"notes": ["Every transition is moved up by 0.42 eV, which makes the least direct gap 4.48 eV, as in HSE06. That is also its band gap, to within 0.02 eV.", "The transition across r²SCAN+rVV10's least direct gap, at Γ, is allowed: its Kane energy 2|p|²/m is 1.48 eV, as a mean over polarisations. Another strong transition lies only 0.12 eV higher, and isn't counted.", "Some polarisation reaches 1 per μm at 4.50 eV, and at 4.74 eV all of them do, a spread of 0.25 eV. The first polarisation lies at 21° from a and the last along b, 90° apart.", "Up to 11 eV, the mean ε₂, smoothed by 0.1 eV, has a peak of 9.1 at 7.3 eV.", "Spin–orbit coupling, which is left out, narrows the least direct gap by 0.35 eV, and may move the onsets by as much.", "The remaining notes are on the crystal's structure and ground state.", "Learned potentials relaxed some other structures of this formula and put them higher, and DFT didn't calculate them, so one may still be lower."]}, "run_times": {"this_property": ["HSE06 single point with band energies (9 atoms, 25 k-points, bands at 7 k-points): 24 s on 16 vCPUs (Intel Xeon).", "r²SCAN+rVV10 single point with independent-particle optics (9 atoms, 60 k-points, 127 bands, k·p interpolation between the k-points): 85 s on 4 vCPUs (Intel Xeon).", "r²SCAN+rVV10 single point with independent-particle optics (9 atoms, 60 k-points, 1 k-point for the optics, 32 empty bands): 48 s on 4 vCPUs (Intel Xeon).", "Together these used 15 vCPU-minutes."]}}